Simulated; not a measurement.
{"formula": "NaAuI6", "space_group": "P-1", "property": "spin–orbit splittings at the band edges", "method": {"name": "r²SCAN with spin–orbit coupling", "program": "dft", "known_error": "In our tests on 11 semiconductors with no atom heavier than tellurium, r²SCAN's split-off energies were typically 5% under the measured ones (in Carrier and Wei, arXiv:cond-mat/0403409), while its gaps are usually too narrow, and its spin splittings have had only one test against measurement (Sakano et al., arXiv:1205.3005)."}, "notes": ["The bands, and so the gap, were made self-consistent with spin–orbit coupling, with no atom moved.", "The crystal has an inversion, which with time reversal keeps every level twofold, so no band's spins are split.", "Coordinates of k are in the reciprocal axes of the conventional cell.", "The remaining notes are on the crystal's structure and ground state.", "With spin–orbit coupling a gap in r²SCAN+rVV10 is usually too narrow, so it needn't be nearer the real one than the gap without."], "caution": "The crystal's structure or ground state is in some doubt; see the notes after the results.", "structure": {"cell": {"a": 4.526, "b": 7.681, "c": 9.675, "alpha": 91.17, "beta": 105.34, "gamma": 86.86}, "sites": [["Na", "1a", 0, 0, 0], ["Au", "1e", 0.5, 0.5, 0], ["I", "2i", 0.0521, 0.3474, 0.8074], ["I", "2i", 0.3856, 0.1237, 0.5815], ["I", "2i", 0.4123, 0.7798, 0.8321]], "relaxed_in": "r²SCAN+rVV10", "starting_structure": "a guess, made by putting other elements into another crystal's structure, and relaxing or resizing it with learned potentials"}, "values": {"r²SCAN_gap_without_the_coupling_eV": 1.1, "r²SCAN_gap_with_the_coupling_eV": 0.95, "valence_top_at": "near k = (0.36, −0.41, 0.15)", "conduction_bottom_at": "near k = (0.08, 0.38, 0.13)", "valence_spin_splitting_meV": 0, "valence_spin_splitting_coefficient_α_eV_Å": 0, "conduction_spin_splitting_meV": 0, "conduction_spin_splitting_coefficient_α_eV_Å": 0}, "ground_state": {"method": "r²SCAN+rVV10", "program": "dft", "energy_above_hull_meV_per_atom": 22, "magnetic_order": "none"}, "notes_on_the_results": {"notes": ["Without the coupling, neither edge is a threefold level that lies clear of the other bands, so no split-off energy is given.", "The remaining notes are on the crystal's structure and ground state.", "In our tests on compounds of Rh, Ir, Pd, Pt or Au with oxygen or a halogen, so narrow a gap in r²SCAN+rVV10 was typically 45 to 65% narrower than HSE06's, which may itself be too wide."]}, "run_times": {"this_property": ["r²SCAN single point (8 atoms, 36 k-points): 18 s on 4 vCPUs (Intel Xeon).", "r²SCAN single point (8 atoms, 126 k-points): 12 s on 16 vCPUs (Intel Xeon).", "r²SCAN single point with band energies, 2 runs (8 atoms, 36 k-points): 12 s (bands at 132 k-points) and 27 s (bands at 91 k-points) on 16 vCPUs (Intel Xeon).", "r²SCAN single point with band energies, 2 runs (8 atoms, 36 k-points): 18 s (bands at 15 k-points) and 23 s (bands at 30 k-points) on 4 vCPUs (Intel Xeon).", "r²SCAN+SOC single point with band energies (8 atoms, 36 k-points, with a search for the band edges over many further k-points): 7 s on 16 vCPUs (AMD EPYC).", "Together these used 19 vCPU-minutes."]}}